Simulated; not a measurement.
{"material": "Ir(111) on ZnTiO₃(0001) (ilmenite structure)", "family": "metal films on oxides and halides", "design": {"metal": "Ir(111)", "substrate": "ZnTiO3(0001)"}, "interface": "Ir(111) on ZnTiO₃(0001) (ilmenite structure)", "metal_structure": "fcc", "model": "A clean film on a clean face, at 0 K. It is strained to a common cell with at least six of its atoms to a layer, and never to a smaller one or a multiple of that, even where the two lattices match, so it usually meets the face at many different sites. The work of adhesion is the work to part them, or twice the metal's surface energy if that is less. The contact angle follows from it by the Young–Dupré equation.", "method": "r²SCAN+rVV10 with PAW at 450 eV, in the DFT code. The learned potential PET-MAD searched for the face's reconstruction and the film's placing, and DFT relaxed the lowest that it found, with the ceramic's lower half held and the film's outer layers rigid. There is no dipole correction. Each material's crystal and surface energy, and an insulator's band edges, were calculated once beforehand, and aren't among this design's timed runs.", "check_against_measurements": {"summary": "The work of adhesion was compared with published wetting, mostly read at second hand (Harding 1970, Ogino 1973, Li 1992, Gladkikh 2015, and others). Nearly all is of liquid drops, whose works were divided by 0.78, the median ratio of the liquids' measured tensions to the calculated surface energies. On 46 pairs, changes were 0.73 J/m² off, against 0.84 for predicting none, but changes of substrate alone were no better than predicting none, and Fe, Co and Ni on silica came out about 1 J/m² too low. So the least change is supported only for a change of metal. A single contact angle, fitted to all pairs, does better, at 0.60. Pairs that reacted in the laboratory were left out, though some are allowed here, such as Ti on MgO. The angle was not scored, and the height and the barrier are unchecked. Three pairs that were found later, on Y₂O₃ and BaTiO₃, were missed by 0.4 to 0.6 J/m², and leave those figures nearly as they are. Only 16 of the listed crystals were compared, so the rest are unchecked, as are films of Sb, Bi and compounds.", "properties": {"work of adhesion": {"bar": "missed, with an error in a change of 0.73 J/m² where at most 0.45 was allowed, and 73% of signs right where 80% were needed", "least_change_taken_as_resolved": "0.8 J/m²"}}, "failed": {"a work of adhesion's change between two substrates": "an error in a change of 0.68 J/m², against a bar of 0.45 and 0.60 for predicting no change"}}, "known_limit": "The work to part is the strained film's, while the metal's surface energy is the unstrained one. The contact angle, the cap on the work of adhesion and any interface energy therefore mix the two, and may be biased where the strain changes the film's area by over 5%, as it does in this cell. The size of that bias wasn't calculated.", "warnings": ["There is no Hubbard U, and no spin unless the metal is a magnet, so electrons that pass to the oxide's cations are poorly described."], "work_of_adhesion_J_per_m2": 1.19, "work_to_part_J_per_m2": 1.19, "work_to_part_before_sides_relax_J_per_m2": 1.56, "work_to_part_by_PET_MAD_J_per_m2": 0.74, "contact_angle_degrees": 126, "metal_surface_energy_J_per_m2": 2.91, "ceramic_surface_energy_mean_of_both_faces_J_per_m2": 0.95, "first_layer_above_highest_ceramic_atom_angstrom": 2.07, "first_layer_to_nearest_ceramic_atom": {"Ir–Zn": {"least_angstrom": 2.49, "mean_angstrom": 2.88}, "Ir–O": {"least_angstrom": 2.38, "mean_angstrom": 2.94}, "Ir–Ti": {"least_angstrom": 3.72, "mean_angstrom": 4.01}}, "in_the_top_angstrom_of_a_cell_of_the_bare_face": "1 Zn and 3 O", "area_angstrom2": 88.7, "film_principal_strains": [0.0352, 0.0351], "angle_as_laid_between_film_shortest_in_plane_bond_and_face_shortest_repeat_degrees": 13.9, "k_mesh": [3, 3, 1], "electron_barrier_with_HSE06_edges_eV": 2.45, "ceramic_HSE06_gap_on_its_mesh_eV": 4.86, "barrier_range_over_the_middle_atoms_eV": 0.3, "barrier_definition": "The bulk's HSE06 conduction edge, lined up on the electrostatic potential at the slab's middle atoms, less the slab's r²SCAN+rVV10 Fermi level. The range is the span of those atoms' line-ups. That span is between single sites of a thin, relaxed slab, and isn't the mean's error. In 173 test designs the innermost atoms alone moved the mean by at most about 0.25 eV.", "bulk_HSE06_and_r2SCAN_edges_seconds_on_16_CPUs": 42, "crystals": ["ZnTiO₃ is indexed in R-3, with a = 5.060 Å, c = 13.821 Å, as DFT relaxed it. It started from the Materials Project's entry mp-14142, which PET-MAD relaxed first."], "structure_relaxed_by_PET_MAD": {"cell_angstrom": [[10.119, 0.0, 0.0], [-5.06, 8.764, 0.0], [0.0, 0.0, 27.461]], "elements": ["Zn", "Zn", "Zn", "Zn", "O", "O", "O", "O", "O", "O", "O", "O", "O", "O", "O", "O", "Ti", "Ti", "Ti", "Ti", "Ti", "Ti", "Ti", "Ti", "O", "O", "O", "O", "O", "O", "O", "O", "O", "O", "O", "O", "Zn", "Zn", "Zn", "Zn", "Zn", "Zn", "Zn", "Zn", "O", "O", "O", "O", "O", "O", "O", "O", "O", "O", "O", "O", "Ti", "Ti", "Ti", "Ti", "Ti", "Ti", "Ti", "Ti", "O", "O", "O", "O", "O", "O", "O", "O", "O", "O", "O", "O", "Zn", "Zn", "Zn", "Zn", "Ir", "Ir", "Ir", "Ir", "Ir", "Ir", "Ir", "Ir", "Ir", "Ir", "Ir", "Ir", "Ir", "Ir", "Ir", "Ir", "Ir", "Ir", "Ir", "Ir", "Ir", "Ir", "Ir", "Ir", "Ir", "Ir", "Ir", "Ir", "Ir", "Ir", "Ir", "Ir", "Ir", "Ir", "Ir", "Ir", "Ir", "Ir", "Ir", "Ir", "Ir", "Ir", "Ir", "Ir", "Ir", "Ir", "Ir", "Ir", "Ir", "Ir", "Ir", "Ir"], "positions_angstrom": [[0.001, 0.003, 5.5], [-2.529, 4.385, 5.5], [5.06, 0.003, 5.5], [2.53, 4.385, 5.5], [0.886, 1.63, 5.746], [-1.644, 6.012, 5.746], [5.946, 1.63, 5.746], [3.416, 6.012, 5.746], [0.681, 4.337, 5.747], [-1.849, 8.719, 5.747], [5.741, 4.337, 5.747], [3.211, 8.719, 5.747], [-1.561, 2.807, 5.749], [-4.091, 7.189, 5.749], [3.498, 2.807, 5.749], [0.969, 7.189, 5.749], [2.531, 1.464, 6.578], [0.001, 5.846, 6.578], [7.59, 1.464, 6.578], [5.06, 5.846, 6.578], [-0.0, 2.924, 7.065], [-2.53, 7.306, 7.065], [5.059, 2.924, 7.065], [2.53, 7.306, 7.065], [1.673, 2.784, 7.934], [-0.857, 7.166, 7.934], [6.732, 2.784, 7.934], [4.202, 7.166, 7.934], [4.108, 1.545, 7.933], [1.578, 5.926, 7.933], [9.168, 1.545, 7.933], [6.638, 5.926, 7.933], [1.817, 0.059, 7.935], [-0.713, 4.441, 7.935], [6.876, 0.059, 7.935], [4.347, 4.441, 7.935], [0.0, 0.0, 8.788], [-2.53, 4.382, 8.788], [5.06, 0.0, 8.788], [2.53, 4.382, 8.788], [2.531, 1.466, 9.536], [0.002, 5.853, 9.537], [7.587, 1.468, 9.537], [5.06, 5.849, 9.538], [-1.663, 3.093, 10.341], [-4.193, 7.466, 10.361], [3.414, 3.055, 10.384], [0.848, 7.463, 10.417], [0.692, 1.408, 10.348], [-1.811, 5.827, 10.388], [5.774, 1.398, 10.415], [3.229, 5.798, 10.368], [0.975, 4.29, 10.344], [-1.557, 8.694, 10.409], [6.027, 4.293, 10.362], [3.459, 8.674, 10.385], [-0.002, 2.934, 11.232], [-2.553, 7.322, 11.275], [5.077, 2.944, 11.278], [2.536, 7.289, 11.282], [5.052, 8.777, 11.698], [7.589, 4.396, 11.698], [0.002, 8.773, 11.733], [2.532, 4.386, 11.702], [-0.872, 4.249, 12.518], [-3.416, 8.671, 12.536], [4.199, 4.267, 12.53], [1.624, 8.559, 12.665], [1.579, 3.028, 12.524], [-1.002, 7.477, 12.657], [6.683, 3.016, 12.54], [4.115, 7.395, 12.532], [-0.713, 1.514, 12.522], [-3.256, 5.898, 12.528], [4.431, 1.53, 12.648], [1.792, 5.864, 12.542], [2.577, 1.511, 13.136], [-0.067, 5.871, 13.137], [7.602, 1.407, 13.165], [5.058, 5.859, 13.257], [3.503, 6.384, 15.47], [6.23, 7.048, 15.473], [4.29, 9.085, 15.464], [2.308, 11.162, 15.505], [5.444, 4.352, 15.477], [8.942, 7.7, 15.413], [6.964, 9.699, 15.515], [5.061, 11.77, 15.471], [8.175, 5.018, 15.468], [1.574, 8.402, 15.407], [9.712, 10.438, 15.414], [12.831, 3.68, 15.468], [10.959, 5.696, 15.51], [3.878, 4.805, 17.602], [6.621, 5.47, 17.604], [4.672, 7.514, 17.602], [2.706, 9.537, 17.592], [0.738, 11.522, 17.624], [9.363, 6.158, 17.596], [7.43, 8.151, 17.622], [5.427, 10.208, 17.624], [8.577, 3.468, 17.622], [12.069, 6.87, 17.624], [10.12, 8.845, 17.57], [8.169, 10.851, 17.597], [11.291, 4.112, 17.623], [4.278, 3.231, 19.747], [7.002, 3.906, 19.747], [5.056, 5.928, 19.747], [3.11, 7.95, 19.747], [1.164, 9.973, 19.747], [9.726, 4.58, 19.747], [7.78, 6.602, 19.747], [5.834, 8.624, 19.747], [3.888, 10.647, 19.747], [12.451, 5.254, 19.747], [10.505, 7.276, 19.747], [8.559, 9.298, 19.747], [6.613, 11.321, 19.747], [3.499, 6.377, 21.961], [6.224, 7.052, 21.961], [4.278, 9.074, 21.961], [2.332, 11.096, 21.961], [5.445, 4.355, 21.961], [8.948, 7.726, 21.961], [7.002, 9.748, 21.961], [5.056, 11.77, 21.961], [8.17, 5.029, 21.961], [1.553, 8.4, 21.961], [9.726, 10.422, 21.961], [12.84, 3.681, 21.961], [10.894, 5.703, 21.961]]}, "structure_relaxed_by_DFT": {"cell_angstrom": [[10.119, 0.0, 0.0], [-5.06, 8.764, 0.0], [0.0, 0.0, 27.461]], "elements": ["Zn", "Zn", "Zn", "Zn", "O", "O", "O", "O", "O", "O", "O", "O", "O", "O", "O", "O", "Ti", "Ti", "Ti", "Ti", "Ti", "Ti", "Ti", "Ti", "O", "O", "O", "O", "O", "O", "O", "O", "O", "O", "O", "O", "Zn", "Zn", "Zn", "Zn", "Zn", "Zn", "Zn", "Zn", "O", "O", "O", "O", "O", "O", "O", "O", "O", "O", "O", "O", "Ti", "Ti", "Ti", "Ti", "Ti", "Ti", "Ti", "Ti", "O", "O", "O", "O", "O", "O", "O", "O", "O", "O", "O", "O", "Zn", "Zn", "Zn", "Zn", "Ir", "Ir", "Ir", "Ir", "Ir", "Ir", "Ir", "Ir", "Ir", "Ir", "Ir", "Ir", "Ir", "Ir", "Ir", "Ir", "Ir", "Ir", "Ir", "Ir", "Ir", "Ir", "Ir", "Ir", "Ir", "Ir", "Ir", "Ir", "Ir", "Ir", "Ir", "Ir", "Ir", "Ir", "Ir", "Ir", "Ir", "Ir", "Ir", "Ir", "Ir", "Ir", "Ir", "Ir", "Ir", "Ir", "Ir", "Ir", "Ir", "Ir", "Ir", "Ir"], "positions_angstrom": [[0.001, 0.003, 5.5], [-2.529, 4.385, 5.5], [5.06, 0.003, 5.5], [2.53, 4.385, 5.5], [0.886, 1.63, 5.746], [-1.644, 6.012, 5.746], [5.946, 1.63, 5.746], [3.416, 6.012, 5.746], [0.681, 4.337, 5.747], [-1.849, 8.719, 5.747], [5.741, 4.337, 5.747], [3.211, 8.719, 5.747], [-1.561, 2.807, 5.749], [-4.091, 7.189, 5.749], [3.498, 2.807, 5.749], [0.969, 7.189, 5.749], [2.531, 1.464, 6.578], [0.001, 5.846, 6.578], [7.59, 1.464, 6.578], [5.06, 5.846, 6.578], [-0.0, 2.924, 7.065], [-2.53, 7.306, 7.065], [5.059, 2.924, 7.065], [2.53, 7.306, 7.065], [1.673, 2.784, 7.934], [-0.857, 7.166, 7.934], [6.732, 2.784, 7.934], [4.202, 7.166, 7.934], [4.108, 1.545, 7.933], [1.578, 5.926, 7.933], [9.168, 1.545, 7.933], [6.638, 5.926, 7.933], [1.817, 0.059, 7.935], [-0.713, 4.441, 7.935], [6.876, 0.059, 7.935], [4.347, 4.441, 7.935], [0.0, 0.0, 8.788], [-2.53, 4.382, 8.788], [5.06, 0.0, 8.788], [2.53, 4.382, 8.788], [2.54, 1.45, 9.515], [0.011, 5.862, 9.515], [7.569, 1.465, 9.517], [5.058, 5.843, 9.499], [-1.669, 3.095, 10.302], [-4.194, 7.454, 10.333], [3.427, 3.022, 10.384], [0.817, 7.47, 10.483], [0.689, 1.39, 10.305], [-1.788, 5.847, 10.387], [5.775, 1.372, 10.481], [3.226, 5.794, 10.334], [0.983, 4.285, 10.302], [-1.544, 8.712, 10.484], [6.026, 4.291, 10.337], [3.425, 8.674, 10.381], [0.001, 2.925, 11.184], [-2.588, 7.321, 11.281], [5.099, 2.973, 11.288], [2.544, 7.25, 11.282], [5.03, 8.774, 11.652], [7.611, 4.402, 11.656], [0.001, 8.777, 11.785], [2.534, 4.362, 11.658], [-0.86, 4.231, 12.462], [-3.443, 8.658, 12.486], [4.204, 4.267, 12.486], [1.601, 8.513, 12.804], [1.569, 3.018, 12.464], [-1.034, 7.526, 12.807], [6.696, 3.027, 12.488], [4.102, 7.382, 12.485], [-0.702, 1.518, 12.464], [-3.248, 5.899, 12.489], [4.486, 1.543, 12.796], [1.795, 5.845, 12.483], [2.562, 1.495, 13.038], [-0.065, 5.859, 13.049], [7.616, 1.418, 13.074], [5.064, 5.86, 13.224], [3.484, 6.37, 15.32], [6.23, 7.063, 15.321], [4.306, 9.069, 15.305], [2.317, 11.18, 15.354], [5.458, 4.326, 15.328], [8.928, 7.693, 15.182], [6.941, 9.693, 15.366], [5.058, 11.763, 15.316], [8.155, 5.002, 15.308], [1.576, 8.37, 15.18], [9.723, 10.434, 15.183], [12.832, 3.689, 15.308], [10.976, 5.667, 15.359], [3.886, 4.794, 17.437], [6.617, 5.475, 17.438], [4.665, 7.499, 17.437], [2.696, 9.518, 17.408], [0.72, 11.496, 17.442], [9.354, 6.163, 17.413], [7.454, 8.134, 17.44], [5.418, 10.207, 17.461], [8.583, 3.462, 17.458], [12.063, 6.884, 17.443], [10.118, 8.837, 17.358], [8.185, 10.841, 17.414], [11.287, 4.095, 17.458], [4.279, 3.224, 19.562], [7.003, 3.898, 19.562], [5.057, 5.92, 19.562], [3.111, 7.943, 19.562], [1.165, 9.965, 19.562], [9.728, 4.572, 19.562], [7.782, 6.594, 19.562], [5.836, 8.617, 19.562], [3.89, 10.639, 19.562], [12.452, 5.246, 19.562], [10.506, 7.269, 19.562], [8.56, 9.291, 19.562], [6.614, 11.313, 19.562], [3.5, 6.37, 21.776], [6.225, 7.044, 21.776], [4.279, 9.066, 21.776], [2.333, 11.089, 21.776], [5.446, 4.347, 21.776], [8.949, 7.718, 21.776], [7.003, 9.74, 21.776], [5.057, 11.763, 21.776], [8.171, 5.022, 21.776], [1.554, 8.392, 21.776], [9.728, 10.414, 21.776], [12.841, 3.673, 21.776], [10.895, 5.696, 21.776]]}, "notes_on_the_results": {"warnings": ["The ceramic's highest atom, from which the height is taken, is one Zn that stands 0.43 Å higher than the top of the bare face. It needn't have risen alone."]}, "run_times": ["search of a film's placings with PET-MAD (132 atoms): 65 s on 16 vCPUs (AMD EPYC).", "r²SCAN+rVV10 relaxation of a slab, 5 runs (52 to 132 atoms): 44 to 1,720 s each on 16 vCPUs (AMD EPYC, Intel Xeon).", "r²SCAN+rVV10 levels of a slab (132 atoms): 88 s on 16 vCPUs (AMD EPYC)."]}